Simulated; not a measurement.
{"formula": "Rb4BiPu3O12", "space_group": "P-1", "property": "relaxed structure and formation energy", "method": {"name": "r²SCAN+U (U = 1 eV on Pu)", "program": "dft", "known_error": "On 18 oxides and halides of Np and Pu in our tests, each left out of the fit of its elements' energies, it missed measured formation enthalpies by 0.04 eV per atom on average, but, partly against estimated enthalpies, it put some halides 0.05 to 0.27 too low."}, "notes": ["A learned potential took the relaxation's first steps, and DFT finished it. No distortion of lower symmetry was looked for, except any that an order of spins or orbitals brings, so the crystal may be unstable against one.", "The values with spin–orbit coupling rest on a further run, with no atom moved and the spins started along c. All the others leave it out. Without spin–orbit coupling, the formation energy of a compound of Pb or Bi is probably too low.", "The hull is built from a list of measured and predicted phases of these elements, in the same method. Most of those were relaxed by a learned potential and then loosely by DFT, which in a few left the potential's cell as it was.", "The energies of the metals with a U, and of O₂, F₂ and Cl₂, each have a shift that is fitted to measured formation enthalpies.", "The density takes Pu's mass number as 244.", "A label such as Rb1 counts that element's sites, in the structure's order.", "The formation energy is relative to bcc Rb, rhombohedral Bi, Pu's fitted energy and O₂'s fitted energy.", "Our list of phases has no other structure of this formula, so none was compared.", "The moments on plutonium are the spins alone, without the orbital moment, which opposes the spin and is usually as large or larger. The real moments on plutonium, and their order, may be quite different, or they may vanish.", "Plutonium has no stable isotope, so this crystal is radioactive.", "Its band edges weren't searched for again with spin–orbit coupling, so its gap with that may be too wide. Its two gaps alone don't show whether spin–orbit coupling has inverted the bands.", "The formation energy isn't corrected for spin–orbit coupling.", "In our tests on NpO₂ and PuO₂, the gap in r²SCAN+U was 0.9 to 1.4 eV too narrow (against the measured gaps in McCleskey et al., J. Appl. Phys. 113, 013515, 2013).", "With spin–orbit coupling a gap in r²SCAN+U is usually too narrow, unless the bands are inverted, so it needn't be nearer the real one than the gap without.", "r²SCAN+U can choose the wrong magnetic order, or give one to a crystal that really has none.", "With a U, an order of the f orbitals can distort a crystal far more than it really does."], "caution": "Some of these results are doubtful; see the notes after them.", "structure": {"cell": {"a": 7.57, "b": 7.577, "c": 12.402, "alpha": 90.03, "beta": 90.02, "gamma": 110.22}, "sites": [["Rb", "1a", 0, 0, 0], ["Rb", "1b", 0, 0, 0.5], ["Rb", "1e", 0.5, 0.5, 0], ["Rb", "1h", 0.5, 0.5, 0.5], ["Rb", "2i", 0.2464, 0.754, 0.2499], ["Rb", "2i", 0.2531, 0.7447, 0.7501], ["Bi", "2i", 0.265, 0.2335, 0.75], ["Pu", "1c", 0, 0.5, 0], ["Pu", "1d", 0.5, 0, 0], ["Pu", "1f", 0.5, 0, 0.5], ["Pu", "1g", 0, 0.5, 0.5], ["Pu", "2i", 0.2478, 0.2533, 0.2497], ["O", "2i", 0.0247, 0.0305, 0.25], ["O", "2i", 0.102, 0.3946, 0.6074], ["O", "2i", 0.106, 0.3914, 0.8966], ["O", "2i", 0.1188, 0.3801, 0.3803], ["O", "2i", 0.1207, 0.3787, 0.1199], ["O", "2i", 0.2703, 0.7676, 0.9994], ["O", "2i", 0.2715, 0.7684, 0.5009], ["O", "2i", 0.3763, 0.1214, 0.6262], ["O", "2i", 0.3764, 0.1209, 0.8733], ["O", "2i", 0.3823, 0.1192, 0.3829], ["O", "2i", 0.3839, 0.1191, 0.1156], ["O", "2i", 0.4707, 0.4762, 0.2494]], "relaxed_in": "r²SCAN+U (U = 1 eV on Pu)", "before_relaxation": {"source": "a calculated one from the Alexandria database", "space_group": "Im-3m", "cell": {"a": 8.707}, "sites": [["Rb", "8c", 0.25, 0.25, 0.25], ["Bi", "2a", 0, 0, 0], ["Pu", "6b", 0, 0.5, 0.5], ["O", "12d", 0.25, 0, 0.5], ["O", "12e", 0.2701, 0, 0]]}}, "values": {"formation_energy_eV_per_atom": -2.41, "energy_above_hull_meV_per_atom": 22, "band_gap_eV": 1.23, "density_g_per_cm3": 7.34, "volume_Å3_per_atom": 16.69, "magnetic_order": "ferrimagnetic", "kind_of_order_is_decided_in_this_method": true, "net_moment_μB_per_formula_unit": 3.0, "band_gap_with_spin_orbit_eV": 0.97, "dimensions_of_bonding": 3, "is_polar": false, "nearest_neighbours_Å": {"Pu–O": 1.85, "Bi–O": 2.07, "Rb–O": 3.05}, "neighbours": {"Rb1, Rb2, Rb3, Rb4, Rb5 and Rb6": "12 O at 3.05 to 3.13 Å [RbO₁₂ cuboctahedron]", "Bi": "6 O (2 at 2.07 and 4 at 2.40 to 2.68 Å, the nearest two 96° apart)", "Pu1 and Pu4": "6 O (2 at 1.85 and 4 at 2.10 to 2.34 Å, the nearest two 180° apart) [PuO₆ octahedron, uneven bonds]", "Pu2 and Pu3": "6 O at 1.99 to 2.19 Å [PuO₆ octahedron]", "Pu5": "6 O (2 at 1.93 and 4 at 2.25 to 2.36 Å, the nearest two 180° apart) [PuO₆ octahedron, uneven bonds]", "O1, O2, O3 and O12": "1 Pu at 1.85 to 1.93 Å, 1 Bi at 2.40 to 2.68 Å and 4 Rb at 3.05 to 3.13 Å", "O4 and O5": "2 Pu at 2.10 to 2.27 Å (179° apart) and 4 Rb at 3.08 to 3.12 Å", "O6, O7, O10 and O11": "2 Pu (1 at 1.99 to 2.07 and 1 at 2.33 to 2.36 Å) (179 to 180° apart) and 4 Rb at 3.07 to 3.13 Å", "O8 and O9": "1 Bi at 2.07 Å, 1 Pu at 2.18 to 2.19 Å and 4 Rb at 3.08 to 3.12 Å"}, "shortest_distances_of_other_pairs_Å": {"Rb–Bi": 3.67, "Rb–Pu": 3.77}, "lowest_mixture_of_other_formulas": [{"formula": "Rb2PuO4", "space_group": "I4/mmm", "share_of_atoms": 0.525, "formation_energy_eV_per_atom": -2.441, "structure_is_from": "the Materials Project"}, {"formula": "RbBiO3", "space_group": "R-3", "share_of_atoms": 0.25, "formation_energy_eV_per_atom": -1.353, "structure_is_by_analogy": true}, {"formula": "PuO2", "space_group": "Fm-3m", "share_of_atoms": 0.225, "formation_energy_eV_per_atom": -3.613, "structure_is_from": "the Materials Project"}], "energy_above_that_mixture_meV_per_atom": 22}, "notes_on_the_results": {"notes": ["The crystal's structure is within 0.1 Å of space group Cmcm.", "The crystal's relaxation began in space group Im-3m with 20 atoms in the primitive cell, and didn't keep that symmetry.", "Through its 6 O, Bi shares corners with 6 Pu. Through its 6 O, each Pu shares corners with 2 Bi and 4 Pu (Pu–O–Pu 179 to 180°). That count leaves out Rb.", "Occupations of the f shells' natural orbitals, out of 1 for each spin, with U = 1 eV on Pu: Pu5, majority 0.99, 0.98, 0.97, 0.57, 0.24, 0.23, 0.12 and minority 0.31, 0.16, 0.15, 0.08, 0.06, 0.04, 0.00; Pu2, majority 0.99, 0.98, 0.51, 0.45, 0.26, 0.24, 0.19 and minority 0.29, 0.27, 0.21, 0.17, 0.15, 0.10, 0.00; Pu4, majority 0.99, 0.98, 0.62, 0.39, 0.27, 0.18 × 2 and minority 0.48, 0.25, 0.20, 0.15, 0.14, 0.09, 0.00; Pu3, majority 0.99, 0.98, 0.53, 0.46, 0.26, 0.23, 0.20 and minority 0.30, 0.26, 0.21, 0.15, 0.14, 0.09, 0.00. Other sites are left out. These 5f orbitals are found without spin–orbit coupling, which would mix them, so the real states are combinations of them.", "The electrons with a U may settle in several states, and this is the lowest that a search found in this cell. The orbitals with a U have less symmetry than the starting structure, and the atoms were free to follow.", "Whether the band gap is direct is left open, since the calculated cell is nearly 8 copies of a smaller one, whose bands it folds together."]}, "run_times": {"relaxation_and_ground_state": ["The learned potential PET-OMat, first guess at the structure, which DFT may not use (20 atoms): 12 s on 4 vCPUs (AMD EPYC).", "r²SCAN+U single point, 9 runs (20 atoms): from 57 s (60 k-points, light settings) to 2.6 min (3×3×3 k-mesh, spin-polarised) on 4 vCPUs (Intel Xeon), summing to 13 min.", "r²SCAN+U single point, 44 runs: from 20 s (20 atoms, 3×3×3 k-mesh, spin-polarised) to 7.7 min (20 atoms, 6×6×6 k-mesh, spin-polarised) on 16 vCPUs, summing to 89 min.", "r²SCAN+U search for the lowest filling of the orbitals, 4 runs (spin-polarised, light settings): from 3.4 min (20 atoms, 2×2×2 k-mesh) to 11 min (20 atoms, 8 k-points) on 4 vCPUs (Intel Xeon), summing to 26 min.", "r²SCAN+U relaxation, 13 runs (spin-polarised): from 52 s (20 atoms, 5×5×5 k-mesh, 5 steps) to 50 min (40 atoms, 32 k-points, 11 steps) on 16 vCPUs, summing to 3.9 h.", "r²SCAN+U relaxation, 6 runs (spin-polarised): from 45 min (20 atoms, 4×4×4 k-mesh, 27 steps) to 3.0 h (40 atoms, 75 k-points, 9 steps) on 32 vCPUs (Intel Xeon), summing to 8.2 h.", "r²SCAN+U relaxation, with its SCF unconverged, 7 runs (spin-polarised): from 6.2 min (20 atoms, 60 k-points, 4 steps) to 81 min (40 atoms, 32 k-points, 12 steps) on 16 vCPUs, summing to 3.9 h.", "r²SCAN+U relaxation, unconverged (40 atoms, 32 k-points, spin-polarised, 30 steps): 3.1 h on 32 vCPUs (Intel Xeon).", "r²SCAN+U single point, with its SCF unconverged (20 atoms, 3×3×3 k-mesh, spin-polarised): 48 s on 16 vCPUs (AMD EPYC).", "r²SCAN+U single point with band energies, 3 runs (40 atoms, spin-polarised): from 2.2 min (12 k-points, bands at 16 k-points) to 12 min (75 k-points, bands at 102 k-points) on 16 vCPUs (Intel Xeon), summing to 23 min.", "r²SCAN+U+SOC single point with band energies (40 atoms, 12 k-points, bands at 16 k-points): 16 min on 32 vCPUs (Intel Xeon).", "Together these used 526 vCPU-hours."]}}